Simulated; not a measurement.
{"formula": "Cs2CaZn2O4", "space_group": "C2/m", "property": "effective masses", "method": {"name": "r²SCAN without spin–orbit coupling or phonons, as the bare bands' conductivity masses, averaged over each edge's carriers at 300 K", "program": "The DFT code and BoltzTraP2 26.3.1", "known_error": "We have no test on bands as narrow as its holes', whose masses depend strongly on the functional, and whose real carriers often hop as small polarons, while in our tests the electrons' masses of 12 semiconductors were 8% off HSE06's."}, "notes": ["A carrier's mass is the harmonic mean over directions.", "The distance to the next band is the least at one k-point, among the states within 0.1 eV of the edge.", "The remaining notes are on the crystal's structure and ground state.", "The gap in r²SCAN is typically 20 to 30% too narrow, by our tests."], "structure": {"cell": {"a": 13.616, "b": 3.559, "c": 6.827, "beta": 107.58}, "sites": [["Cs", "4i", 0.1309, 0, 0.53], ["Ca", "2a", 0, 0, 0], ["Zn", "4i", 0.3292, 0, 0.027], ["O", "4i", 0.2001, 0, 0.1232], ["O", "4i", 0.468, 0, 0.2029]], "relaxed_in": "r²SCAN", "starting_structure": "a calculated one from the Alexandria database"}, "values": {"electron_mass_mₑ": 0.39, "electron_masses_by_direction_mₑ": {"at 15° from the normal to the bc plane": 0.36, "along b": 0.37, "at 15° from c": 0.44}, "electron_density_of_states_mass_mₑ": 0.38, "effective_density_of_conduction_states_at_300_K_per_cm3": 5.8e+18, "conduction_bottom_at": "Γ", "distance_to_the_next_conduction_band_eV": 1.65, "hole_mass_mₑ": 3.2, "hole_masses_by_direction_mₑ": {"at 13° from c": 2.0, "along b": 4.0, "at 13° from the normal to the bc plane": 5.1}, "hole_density_of_states_mass_mₑ": 4.2, "effective_density_of_valence_states_at_300_K_per_cm3": 2.1e+20, "valence_top_at": "Γ", "distance_to_the_next_valence_band_eV": 0.0}, "ground_state": {"method": "r²SCAN", "program": "dft", "energy_above_hull_meV_per_atom": 32, "magnetic_order": "none"}, "run_times": {"this_property": ["r²SCAN single point with band energies, 2 runs (9 atoms, 60 k-points): 11 s (bands at 110 k-points) and 22 s (bands at 112 k-points) on 4 vCPUs (Intel Xeon).", "r²SCAN single point with band energies, 3 runs (9 atoms, 60 k-points): from 7 s (bands at 320 k-points) to 10 s (bands at 285 k-points) on 16 vCPUs (Intel Xeon), summing to 26 s.", "BoltzTraP2, band interpolation and Boltzmann transport (9 atoms, 6 bands, 479 irreducible k-points): 9 s on 4 vCPUs (Intel Xeon).", "Together these used 9.7 vCPU-minutes."]}}